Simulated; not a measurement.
{"formula": "La4NS3Cl3", "space_group": "P6_3mc", "property": "spin–orbit splittings at the band edges", "method": {"name": "r²SCAN with spin–orbit coupling", "program": "dft", "known_error": "In our tests on 11 semiconductors with no atom heavier than tellurium, r²SCAN's split-off energies were typically 5% under the measured ones (in Carrier and Wei, arXiv:cond-mat/0403409), while its gaps are usually too narrow, and its spin splittings have had only one test against measurement (Sakano et al., arXiv:1205.3005)."}, "notes": ["The bands, and so the gap, were made self-consistent with spin–orbit coupling, with no atom moved.", "Coordinates of k are in the reciprocal axes of the conventional cell.", "The remaining notes are on the crystal's structure and ground state.", "The gap in r²SCAN is typically 20 to 30% too narrow, by our tests."], "structure": {"cell": {"a": 9.456, "c": 7.032}, "sites": [["La", "2b", "1/3", "2/3", 0], ["La", "6c", 0.2011, 0.7989, 0.4583], ["N", "2b", "1/3", "2/3", 0.3443], ["S", "6c", 0.4685, 0.5315, 0.7392], ["Cl", "6c", 0.1312, 0.8688, 0.0673]], "relaxed_in": "r²SCAN", "starting_structure": "a calculated one from the Materials Project"}, "values": {"r²SCAN_gap_without_the_coupling_eV": 3.36, "r²SCAN_gap_with_the_coupling_eV": 3.34, "valence_top_at": "near k = (0.08, 0, 0)", "conduction_bottom_at": "Γ", "valence_spin_splitting_meV": 17, "conduction_spin_splitting_meV": 0, "conduction_spin_splitting_coefficient_α_eV_Å": "under 0.05"}, "ground_state": {"method": "r²SCAN", "program": "dft", "energy_above_hull_meV_per_atom": 0, "magnetic_order": "none"}, "notes_on_the_results": {"notes": ["Without the coupling, neither edge is a threefold level that lies clear of the other bands, so no split-off energy is given.", "Spins at the valence edge: the band's two branches lie 17 meV apart. The edge lies 0.064 Å⁻¹ from Γ, where time reversal makes them meet, and 9.8 meV higher than the band there. The mean of the two branches is higher at the edge too, and without the coupling the edge already lies 0.07 Å⁻¹ from Γ. So it has been moved by something besides the splitting, and no linear coefficient describes it. Close to Γ the band's branches part by 2αk, with α of 0.19 eV Å across [0 0 1] and next to nothing along it, which doesn't count as the edge's.", "Spins at the conduction edge: the band's two branches lie within 1 meV of each other. Near Γ they have no splitting that is linear in k, or one with a coefficient under 0.05 eV Å. The fit gives about 0.012, which is too small to be resolved here."]}, "run_times": {"this_property": ["r²SCAN+SOC single point with band energies (22 atoms, 36 k-points, with a search for the band edges over many further k-points): 2.0 min on 16 vCPUs (AMD EPYC)."]}}